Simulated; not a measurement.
{"formula": "Hf3VFe8", "space_group": "R3m", "property": "relaxed structure and formation energy", "method": {"name": "r²SCAN", "program": "dft", "known_error": "On magnetic metals in our tests, it missed measured formation enthalpies by 0.08 eV per atom and volumes by 2% on average. Its competing phases and elements may have used any of our builds. Put on one zero, their energies agreed within 0.13 meV per atom in nine of ten, but about one magnetic run in fifty ended in another state."}, "notes": ["A learned potential took the relaxation's first steps, and DFT finished it. No distortion of lower symmetry was looked for, except any that an order of spins or orbitals brings, so the crystal may be unstable against one.", "The values with spin–orbit coupling rest on a further run, with no atom moved and the spins started along c. All the others leave it out.", "The hull is built from a list of measured and predicted phases of these elements, in the same method. Most of those were relaxed by a learned potential and then loosely by DFT, which in a few left the potential's cell as it was.", "In our tests the cohesive energies of 22 transition metals missed by 0.4 eV per atom on average, and a compound carries its elements' errors in proportion.", "The states at the Fermi level are averaged over about 0.1 eV.", "A label such as Hf1 counts that element's sites, in the structure's order.", "The formation energy is relative to hcp Hf, bcc V and ferromagnetic bcc Fe.", "Our list of phases has no other structure of this formula, so none was compared.", "r²SCAN puts the magnetic metals Cr, Fe and Co too low in energy beside many of their compounds, so one that has been made can seem unstable, most of all where that element is among its competing phases. In our tests, the formation energies of CoSb, Co₂P, Zr₂Co, HfCo₂, FeGe, FeSi and Cr₃Si lay about 0.1 to 0.2 eV per atom above measured ones, but those of Pt's alloys with Cr or Fe (CrPt₃, FePt, FePt₃ and Fe₃Pt) lay about as far below.", "r²SCAN can give a metal moments that are too large, or that the real one lacks, and can choose the wrong order."], "values": {"formation_energy_eV_per_atom": -0.182, "energy_above_hull_meV_per_atom": 42, "cohesive_energy_eV_per_atom": 5.27, "band_gap_eV": 0.0, "states_at_fermi_level_per_eV_per_atom": 0.68, "unenhanced_sommerfeld_coefficient_mJ_per_K2_per_mol_of_atoms": 1.61, "density_g_per_cm3": 10.16, "volume_Å3_per_atom": 14.07, "magnetic_order": "ferrimagnetic", "kind_of_order_is_decided_in_this_method": true, "net_moment_μB_per_formula_unit": 13.87, "formation_energy_with_spin_orbit_eV_per_atom": -0.185, "band_gap_with_spin_orbit_eV": 0.0, "states_at_fermi_level_with_spin_orbit_per_eV_per_atom": 0.69, "dimensions_of_bonding": 3, "is_polar": true, "nearest_neighbours_Å": {"Fe–Fe": 2.44, "Hf–Fe": 2.83, "V–Fe": 2.86}, "neighbours": {"Hf1": "12 Fe (3 at 2.83, 3 at 2.88 and 6 at 2.90 Å), 3 V at 2.99 Å and 1 Hf at 3.05 Å", "Hf2": "12 Fe (9 at 2.89 and 3 at 2.91 Å) and 4 Hf (3 at 3.04 and 1 at 3.05 Å)", "Hf3": "12 Fe (6 at 2.87, 3 at 2.90 and 3 at 2.95 Å), 1 V at 2.98 Å and 3 Hf at 3.04 Å", "V": "12 Fe (3 at 2.86, 3 at 2.88 and 6 at 2.89 Å) and 4 Hf (1 at 2.98 and 3 at 2.99 Å)", "Fe1": "6 Fe (3 at 2.44 and 3 at 2.45 Å), 3 Hf at 2.88 Å and 3 V at 2.88 Å [icosahedron]", "Fe2": "6 Fe at 2.48 Å and 6 Hf (3 at 2.89 and 3 at 2.90 Å) [icosahedron]", "Fe3": "6 Fe at 2.45 to 2.48 Å, 1 V at 2.86 Å and 5 Hf (2 at 2.89, 2 at 2.90 and 1 at 2.95 Å) [icosahedron]", "Fe4": "6 Fe at 2.44 to 2.48 Å, 4 Hf (1 at 2.83, 2 at 2.87 and 1 at 2.91 Å) and 2 V at 2.89 Å [icosahedron]"}, "lowest_mixture_of_other_formulas": [{"formula": "HfFe2", "space_group": "Fd-3m", "share_of_atoms": 0.75, "formation_energy_eV_per_atom": -0.256, "structure_is_from": "the Materials Project"}, {"formula": "VFe2", "space_group": "I4/mmm", "share_of_atoms": 0.25, "formation_energy_eV_per_atom": -0.127, "structure_is_by_analogy": true}], "energy_above_that_mixture_meV_per_atom": 42}, "structure": {"cell": {"a": 4.926, "c": 24.103}, "sites": [["Hf", "3a", 0, 0, 0], ["Hf", "3a", 0, 0, 0.1264], ["Hf", "3a", 0, 0, 0.5042], ["V", "3a", 0, 0, 0.6278], ["Fe", "3a", 0, 0, 0.3143], ["Fe", "3a", 0, 0, 0.8148], ["Fe", "9b", 0.1665, 0.8335, 0.3972], ["Fe", "9b", 0.1672, 0.8328, 0.8987]], "relaxed_in": "r²SCAN", "before_relaxation": {"source": "a calculated one from the Alexandria database", "space_group": "R3m", "cell": {"a": 4.881, "c": 23.948}, "sites": [["Hf", "3a", 0, 0, 0], ["Hf", "3a", 0, 0, 0.1274], ["Hf", "3a", 0, 0, 0.5065], ["V", "3a", 0, 0, 0.6293], ["Fe", "3a", 0, 0, 0.3153], ["Fe", "3a", 0, 0, 0.8154], ["Fe", "9b", 0.1668, 0.8332, 0.3978], ["Fe", "9b", 0.167, 0.833, 0.8998]]}}, "run_times": {"relaxation_and_ground_state": ["The learned potential PET-OMat, first guess at the structure, which DFT may not use (12 atoms): 9 s on 4 vCPUs (Intel Xeon).", "r²SCAN single point (12 atoms, 64 k-points, spin-polarised): 11 min on 4 vCPUs (Intel Xeon).", "r²SCAN relaxation, 2 runs (spin-polarised, 6 steps): 49 s (12 atoms, 256 k-points) and 61 s (24 atoms, 128 k-points) on 16 vCPUs.", "r²SCAN single point, 18 runs (12 atoms, 196 k-points, light settings): from 33 s to 2.2 min (spin-polarised) on 4 vCPUs (Intel Xeon), summing to 21 min.", "r²SCAN single point, 45 runs (spin-polarised): from 11 s to 2.2 min (both of those: 12 atoms, 196 k-points, light settings) on 16 vCPUs, summing to 29 min.", "r²SCAN single point with band energies (12 atoms, 500 k-points, bands at 150 k-points, spin-polarised): 39 s on 16 vCPUs (AMD EPYC).", "r²SCAN single point with density of states (12 atoms, 108 k-points, 864-point k-mesh for the density of states, spin-polarised): 15 s on 16 vCPUs (AMD EPYC).", "r²SCAN+SOC single point with density of states (12 atoms, 108 k-points, 864-point k-mesh for the density of states): 82 s on 16 vCPUs (Intel Xeon).", "Together these used 11 vCPU-hours."]}}